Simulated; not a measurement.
{"formula": "RbSmO2", "space_group": "R-3m", "property": "point defect", "of": {"defect": "O vacancy"}, "method": {"name": "HSE06 supercell at one k-point, with the atoms held where r²SCAN left them after a search in PBEsol, and corrected for its size", "program": "VASP 6.6.1, with our DFT code for the band gap and the permittivities, and pydefect 0.10.1 for the correction", "known_error": "Seven anion vacancies' levels were 0.5 eV from measured ones on average."}, "notes": ["Charges from +2 to 0 were calculated, in a supercell of 48 atoms whose images lie 9.9 Å apart. There, at one mean-value k-point, away from Γ, VASP relaxed five defect structures with PBEsol, and then, with r²SCAN, the best at each charge that the defect held. A relaxation stops, often at its first step in the second functional, once it is predicted to gain under 4 meV more in the first or 8 meV in the second, and that gain is counted. One that runs out of steps may have up to 50 meV left. The size correction (after Kumagai and Oba) uses a static permittivity of 10.3 to 19.0 by axis.", "The remaining notes are on the crystal's structure and ground state.", "Sm is calculated as trivalent, with its 4f electrons held in the core, so their moment and levels are left out. Its PAW file is pslibrary's, regenerated with an added f projector that was set by agreement with VASP.", "Sm's empty 4f level may really lie below the conduction band, and narrow the gap.", "The gap in r²SCAN is usually too narrow, unless a real 4f level lies inside it."], "caution": "Some of these results are doubtful; see the notes after them.", "values": {"host_band_gap_eV": 4.93, "stable_charges": [2, 1, 0], "further_charges_may_be_stable": true, "transition_levels": [{"charges": "+2/+1", "above_valence_band_eV": 2.76, "below_conduction_band_eV": 2.17}, {"charges": "+1/0", "above_valence_band_eV": 4.17, "below_conduction_band_eV": 0.76}]}, "structure": {"cell": {"a": 3.582, "c": 19.619}, "sites": [["Rb", "3a", 0, 0, 0], ["Sm", "3b", 0, 0, 0.5], ["O", "6c", 0, 0, 0.2267]], "relaxed_in": "r²SCAN", "starting_structure": "a measured one from the Crystallography Open Database"}, "ground_state": {"method": "r²SCAN", "program": "our DFT code", "energy_above_hull_meV_per_atom": 0, "magnetic_order_without_4f_moments": "none"}, "notes_on_the_results": {"notes": ["VASP then ran HSE06 on three of the defect's structures and on the perfect cell, with the atoms held. Those are the states that were stable in r²SCAN or might become so, and the hybrid hasn't tested any other charge. The valence-band top is the perfect cell's highest level, moved by r²SCAN's step from its k-point to the true top, and the gap of 4.9 eV is HSE06's by our DFT code. The 4f electrons of Sm are held in the core, so any band edge, level or trapping that they would bring is left out.", "As the Fermi level rises through the gap, the defect's charge goes from +2 to +1, then 0. (+2/+1) lies 2.76 eV above the valence-band top and 2.17 eV below the conduction-band bottom. (+1/0) lies 4.17 eV above the valence-band top and 0.76 eV below the conduction-band bottom. No negative state was found to be stable in the gap.", "Counting from the valence-band top, the study from r²SCAN's energies, in the same gap, has (+2/+1) at 2.68 eV; (+1/0) at 4.22 eV.", "At a charge of +2, its 3 nearest Sm (at first 2.38 Å away) move about 0.25 Å outwards. At a charge of +1, with one unpaired electron and 80% of the atoms' spin on three Rb and three Sm, its 3 nearest Sm (at first 2.38 Å away) move about 0.15 Å outwards. At a charge of 0, its 3 nearest Sm (at first 2.38 Å away) move about 0.1 Å outwards.", "No run was made at a negative charge, since the search stops where PBEsol shows no level of the defect's own for more electrons, so such a state isn't ruled out.", "HSE06 often makes so wide a gap too narrow, by a few tenths of an eV or, in the widest, by over 2 eV, so levels may lie further from one edge or both than is given, and one just inside the true gap may be missed.", "Another form of this crystal is 1 meV per atom lower, so this one may be unstable to a distortion that this supercell can't hold."]}, "run_times": {"this_property": ["Our DFT code, r²SCAN single point (4 atoms, 196 k-points): 5 s on 4 vCPUs (Intel Xeon).", "Our DFT code, HSE06 single point with band energies (4 atoms, 81 k-points, bands at 3 k-points): 22 s on 16 vCPUs (Intel Xeon).", "Our DFT code, r²SCAN single point with band energies (4 atoms, 256 k-points, bands at 4 k-points): 4 s on 4 vCPUs (Intel Xeon).", "Our DFT code, r²SCAN DFPT Γ-point phonons, permittivity and Born charges with their ground state (4 atoms, 196 k-points, 256-point k-mesh for the field's response in a reduced basis, 672-point k-mesh for the sum of the electric susceptibility): 3.6 min on 4 vCPUs (Intel Xeon).", "pydefect, finite-size charge corrections, 7 runs: 2 s each on 4 vCPUs, summing to 14 s.", "Its runs, timed or not, include those on the perfect crystal, and the semilocal search for the defect's structures."]}}